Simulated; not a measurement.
{"formula": "YCu2Ge", "space_group": "Cmcm", "property": "plasma frequency and Fermi velocity", "method": {"name": "r²SCAN", "program": "The DFT code and BoltzTraP2 26.3.1", "known_error": "In our tests on 28 metals, its plasma frequencies missed the measured ones by 13% in the median and were mostly too high, most of all in the magnets Fe and FeSn, at 1.7 and 2.6 times the measured."}, "notes": ["BoltzTraP2 interpolated the bands from 1777 irreducible k-points. The sums over the Fermi surface are at 300 K, without spin–orbit coupling. The plasma frequency is Drude's, unscreened. All electrons are taken to have one mean free path λ, which isn't calculated. Correlations that make electrons heavier are left out."], "structure": {"cell": {"a": 4.114, "b": 10.073, "c": 6.471}, "sites": [["Y", "4c", 0, 0.0819, 0.25], ["Cu", "8f", 0, 0.3761, 0.0606], ["Ge", "4c", 0, 0.792, 0.25]], "relaxed_in": "r²SCAN", "starting_structure": "a calculated one from the Alexandria database"}, "values": {"plasma_frequency_eV": 4.17, "rms_fermi_velocity_1e5_m_per_s": 4.97, "resistivity_times_mean_free_path_1e-16_ohm_m2": 15.5, "lowest_plasma_frequency_eV": 3.34, "highest_plasma_frequency_eV": 4.99, "resistivity_times_mean_free_path_along_best_axis_1e-16_ohm_m2": 11.5, "resistivity_times_mean_free_path_along_worst_axis_1e-16_ohm_m2": 21.3}, "ground_state": {"method": "r²SCAN", "program": "dft", "energy_above_hull_meV_per_atom": 114, "magnetic_order": "none"}, "notes_on_the_results": {"notes": ["The plasma frequency is 4.99 eV along a, 3.99 along c and 3.34 along b, with a root mean square of 4.17. On their own k-mesh, these sums have 0.45 states per eV and atom at the Fermi level.", "The resistivity times λ is 11.5 × 10⁻¹⁶ Ω m² along a, 16.7 along c and 21.3 along b, with a harmonic mean of 15.5."]}, "run_times": {"this_property": ["r²SCAN single point with band energies (8 atoms, 320 k-points, bands at 108 k-points): 29 s on 4 vCPUs (Intel Xeon).", "r²SCAN single point with band energies, 7 runs (8 atoms, 320 k-points): from 9 s (bands at 320 k-points) to 56 s (bands at 889 k-points) on 16 vCPUs, summing to 2.6 min.", "BoltzTraP2, band interpolation and Boltzmann transport, 4 runs (8 atoms, 4 bands): from 4 s (108 irreducible k-points) to 25 s (1,777 irreducible k-points) on 4 vCPUs (AMD EPYC), summing to 38 s.", "Together these used 46 vCPU-minutes."]}}